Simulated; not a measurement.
{"formula": "CsLuP2O7", "space_group": "P2_1/c", "property": "elastic stiffness", "method": {"name": "r²SCAN, from the stresses under strains of about 1% with the atoms relaxed, at 0 K", "program": "dft", "known_error": "In our tests of r²SCAN on semiconductors and insulators without moments, the bulk modulus was typically 6% from the measured one (167 crystals), and the shear modulus 4%, mostly too high (57)."}, "notes": ["The constants are the independent ones, in Voigt's notation, with x along a and y in the plane of a and b.", "The first three moduli are a polycrystal's, as Hill's means of Reuss's and Voigt's bounds, and they give the sound speeds and the Debye temperature. The hydrostatic bulk modulus is a single crystal's, in the limit of zero pressure. The minimum conductivity is Cahill's estimate of what vibrations alone would carry in the same solid fully disordered, at high temperature, and isn't the crystal's.", "An elastically stable crystal can still have unstable vibrations.", "The remaining notes are on the crystal's structure and ground state.", "The gap in r²SCAN is typically 20 to 30% too narrow, by our tests."], "structure": {"cell": {"a": 7.898, "b": 10.751, "c": 8.74, "beta": 104.49}, "sites": [["Cs", "4e", 0.1967, 0.1917, 0.0515], ["Lu", "4e", 0.2371, 0.5996, 0.2552], ["P", "4e", 0.1313, 0.5956, 0.8251], ["P", "4e", 0.4252, 0.6292, 0.6835], ["O", "4e", -0.0016, 0.0019, 0.769], ["O", "4e", 0.0863, 0.727, 0.7624], ["O", "4e", 0.1523, 0.5857, 0.0006], ["O", "4e", 0.3186, 0.559, 0.7947], ["O", "4e", 0.3246, 0.6044, 0.5148], ["O", "4e", 0.395, 0.0695, 0.773], ["O", "4e", 0.4371, 0.7341, 0.2286]], "relaxed_in": "r²SCAN", "starting_structure": "a calculated one from the Materials Project"}, "values": {"bulk_modulus_GPa": 44.9, "shear_modulus_GPa": 29.9, "young_modulus_GPa": 73.4, "poisson_ratio": 0.23, "elastically_stable": true, "elastic_constants_GPa": {"C11": 65.6, "C12": 29.6, "C13": 24.9, "C22": 83.1, "C23": 21.5, "C33": 113, "C44": 21.8, "C55": 23.9, "C66": 52.7, "C15": 5.4, "C25": 5.1, "C35": 1.1, "C46": -1.5}, "density_g_per_cm3": 4.45, "hydrostatic_bulk_modulus_GPa": 43.9, "bulk_modulus_bounds_GPa": [43.9, 46.0], "shear_modulus_bounds_GPa": [27.8, 32.1], "universal_anisotropy_index": 0.82, "bulk_over_shear_modulus": 1.5, "young_moduli_along_x_y_z_GPa": [51.7, 68.4, 102], "linear_compressibilities_along_x_y_z_per_TPa": [10.3, 7.25, 5.24], "longitudinal_sound_speed_km_per_s": 4.36, "transverse_sound_speed_km_per_s": 2.59, "mean_sound_speed_km_per_s": 2.87, "debye_temperature_K": 337, "minimum_lattice_thermal_conductivity_W_per_m_K": 0.83}, "ground_state": {"method": "r²SCAN", "program": "dft", "energy_above_hull_meV_per_atom": 0, "magnetic_order": "none"}, "run_times": {"this_property": ["r²SCAN relaxation in a fixed cell for the elastic constants, 9 runs (44 atoms, 36 k-points): from 47 s to 2.3 min (both of those: 6 steps) on 16 vCPUs, summing to 13 min."]}}